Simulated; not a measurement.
{"formula": "NaDySe2", "space_group": "R-3m", "property": "surface energy and band edges", "of": {"face": "(1 0 -1 4)", "termination": "NaDySe2, with NaDySe2 at 2.92 Å beneath it as cut"}, "method": {"name": "r²SCAN+rVV10 on a slab, with HSE06 for the band edges that are marked so", "program": "our DFT code", "known_error": "In our tests on ten faces, ionisation energies were on average 0.4 eV off in HSE06 and 0.8 in r²SCAN, and up to 1.1 and 1.7 too low (MgO), and seven faces' affinities 0.3 and 0.4 eV off on average, and up to 0.9 and 1.2; the surface energy is untested."}, "notes": ["The cut breaks 5.8 Dy–Se (2.86 Å) and 5.8 Na–Se (3.00 Å) bonds per nm², for the two new faces together.", "The band edges leave out the 4f levels of Dy, which may really lie in the gap and set the ionisation energy or the affinity.", "The slab is bare and stoichiometric. A learned potential (PET-OMat) chose its cut and starting positions, from which r²SCAN+rVV10 relaxed it, with its middle held. A reconstruction may have been missed.", "The remaining notes are on the crystal's structure and ground state.", "Dy is calculated as trivalent, with its 4f electrons held in the core, so their moment and levels are left out. Its PAW file is pslibrary's, regenerated with an added f projector that was set by agreement with VASP.", "The gap in r²SCAN+rVV10 is usually too narrow, but the 4f levels that are left out, above all Pr's and Tb's, can really lie inside a wide gap, and make the real one narrower still."], "structure": {"cell": {"a": 4.103, "c": 20.584}, "sites": [["Na", "3a", 0, 0, 0], ["Dy", "3b", 0, 0, 0.5], ["Se", "6c", 0, 0, 0.2442]], "relaxed_in": "r²SCAN+rVV10", "starting_structure": "a calculated one from the Materials Project", "slab": {"atoms": 28, "thickness_A": 20.5, "surface_cell": {"a": 4.1, "b": 8.34, "gamma": 90.0}}}, "values": {"surface_energy_J_per_m2": 0.57, "ionisation_energy_eV": 5.27, "electron_affinity_eV": 3.1, "ionisation_energy_hse06_eV": 5.5, "electron_affinity_hse06_eV": 2.88, "gap_at_face_eV": 2.17, "tensile_surface_stress_averaged_over_directions_N_per_m": 0.6, "outer_atoms_move_out_from_slab_middle_A": {"Se": 0.05, "Dy": -0.19, "Na": 0.02}}, "ground_state": {"method": "r²SCAN+rVV10", "program": "our DFT code", "energy_above_hull_meV_per_atom": 0, "magnetic_order_without_4f_moments": "none"}, "run_times": {"this_property": ["The learned potential PET-OMat, first guess at the structure, which DFT may not use (4 atoms): 8 s on 4 vCPUs (AMD EPYC).", "The learned potential PET-OMat, screening and relaxations of candidate slabs, 3 runs (at most 128 atoms): from 22 s (1 face) to 3.0 min (13 faces) on 16 vCPUs (AMD EPYC), summing to 4.2 min.", "Our DFT code, r²SCAN+rVV10 relaxation in a fixed cell, 6 runs (cell with vacuum): from 11 s (16 atoms, 12 k-points, 5 steps) to 43 s (48 atoms, 6 k-points, 6 steps) on 16 vCPUs (AMD EPYC), summing to 2.1 min.", "Our DFT code, r²SCAN+rVV10 single point, 7 runs: from 6 s (8 atoms, 60 k-points) to 27 s (20 atoms, 15 k-points, cell with vacuum) on 4 vCPUs, summing to 1.9 min.", "Our DFT code, r²SCAN+rVV10 single point, 5 runs (cell with vacuum): from 11 s (32 atoms, 4 k-points) to 28 s (48 atoms, 9 k-points) on 16 vCPUs (AMD EPYC), summing to 82 s.", "Our DFT code, r²SCAN+rVV10 single point with band energies, 3 runs (cell with vacuum): from 26 s (28 atoms, 15 k-points, bands at 26 k-points) to 62 s (48 atoms, 9 k-points, bands at 20 k-points) on 16 vCPUs (AMD EPYC), summing to 1.9 min.", "Our DFT code, r²SCAN+rVV10 single point with band energies, 2 runs (4 atoms, bands at 1 k-point): 6 s (108 k-points) and 6 s (64 k-points) on 4 vCPUs (AMD EPYC).", "Our DFT code, HSE06 single point, 4 runs: from 13 s (4 atoms, 108 k-points) to 20 min (32 atoms, 4 k-points, cell with vacuum) on 16 vCPUs (AMD EPYC), summing to 26 min.", "Together these used 9.6 vCPU-hours.", "These runs were for 3 cuts of its faces together."]}}